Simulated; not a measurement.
{"formula": "La2ZnCoO6", "space_group": "R-3", "property": "altermagnetism and spin splitting", "method": {"name": "r²SCAN+U (U = 2.3 eV on Co)", "program": "dft", "known_error": "Its classing of a given order agreed with a second analysis for all 137 antiferromagnets in our tests, so it is as sure as the calculated order and structure."}, "notes": ["In the calculated order, spins are opposed in all of the Co–Co pairs at 5.43 Å and in none at 5.52 Å. The real crystal's pattern can be another.", "The remaining notes are on the crystal's structure and ground state.", "In our tests on oxides, the gap in r²SCAN with a U missed measured ones by 0.5 eV on average, and was about as often too wide as too narrow.", "r²SCAN+U can choose the wrong magnetic order, or give one to a crystal that really has none."], "values": {"is_altermagnet": false, "largest_spin_moment_within_a_sphere_μB": 1.07}, "structure": {"cell": {"a": 5.52, "c": 13.186}, "sites": [["La", "6c", 0, 0, 0.2506], ["Zn", "3a", 0, 0, 0], ["Co", "3b", 0, 0, 0.5], ["O", "18f", 0.0161, 0.449, 0.2478]], "relaxed_in": "r²SCAN+U (U = 2.3 eV on Co)", "starting_structure": "a calculated one from the Materials Project"}, "ground_state": {"method": "r²SCAN+U", "program": "dft", "energy_above_hull_meV_per_atom": 0, "magnetic_order": "antiferromagnetic"}, "notes_on_the_results": {"notes": ["It isn't an altermagnet, since a translation takes one spin's atoms to the other's, which makes the two spins' bands the same at every k-point. None of the orders that were searched is one."]}}